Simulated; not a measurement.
{"material": "A free film of monoclinic (P2₁/c) HfO2 with (-111) faces, 6 layers of cations thick, at its crystal's own lattice, with 2 × (H2O taken up) on each face of the cell, doped with 1 × (2 Al for Hf and 1 O vacancy) in the cell", "series": ["A free film of monoclinic (P2₁/c) HfO2 with (-111) faces, 6 layers of cations thick, at its crystal's own lattice, with both faces ended alike, doped with 1 × (2 Al for Hf and 1 O vacancy) in the cell. What changes is the ending.", "A free film of monoclinic (P2₁/c) HfO2 with (-111) faces, 6 layers of cations thick, at its crystal's own lattice, with 2 × (H2O taken up) on each face of the cell, doped with 1 × (a dopant's neutral group) in the cell. What changes is the dopant.", "A free film of a compound in the phase monoclinic (P2₁/c) with (-111) faces, 6 layers of cations thick, at its crystal's own lattice, with 2 × (H2O taken up) on each face of the cell, doped with 1 × (2 Al for the host's cation and 1 O vacancy) in the cell. What changes is the compound.", "A free film of HfO2, 6 layers of cations thick, with 4 in each, at its crystal's own lattice, with 2 × (H2O taken up) on each face of the cell, doped with 1 × (2 Al for Hf and 1 O vacancy) in the cell. What changes is the phase and its face."], "method": "Plane-wave PAW DFT in VASP 6.6.1, with static nuclei and a 600 eV cutoff, on a neutral periodic film of Hf22Al2O51H8 with 14 Å of vacuum and a dipole correction. It was cut from the crystal's r²SCAN+rVV10 structure (indexed on a cell of 5.087, 5.183 and 5.249 Å at 90.0°, 99.3° and 90.0°), with a face of 6.693 × 7.262 Å at 63.7°. Energies are on a 1×2 k-mesh that is shifted off Γ. Levels are on a 2×2 one with Γ, which can miss a band's edge, and so are HSE06's energies, as differences from r²SCAN+rVV10's. One-shot HSE06 is HSE06's energy and levels on r²SCAN+rVV10's orbitals, without self-consistency. There is no vibrational energy, substrate or electrode. The cell has 24 cation sites, 4 in each layer, so the dopants aren't dilute. At each depth the learned potential PET-MAD, with an electrostatic term of ours, searched their sites and surroundings, from the undoped film's r²SCAN+rVV10 structure. The dopants stay in the named layers of cations, or for an anion beside them, and anything that only balances their charge may lie about a layer further. The middle is only 2 layers under a face's, so it isn't the bulk. It is both central layers, which dopants may share, so the sign of the vacuum's step there can depend on which the search took. The faces' water and hydroxyls start as in the undoped film. Their protons may move, and their O may be replaced or taken, but they weren't otherwise searched again. A vacancy is the undoped film's site that ends empty, so one at an adsorbed water's or hydroxyl's place means that this has filled the vacancy in the lattice. r²SCAN+rVV10 relaxed the lowest few, with every atom free and steps from PET-MAD, and the other functionals' values are single points on the lowest that keeps the phase, or failing that the lowest. For the solution energy the undoped film takes up 2 cations of corundum and gives off 2 cations of monoclinic HfO2. By our own mark, a doped film keeps its phase if the bonds of the half of its cations that lie furthest from the dopants are, as vectors, within 0.16 Å of the undoped film's on average.", "known_errors": ["r²SCAN+rVV10's segregation energies, against 4 estimated from annealed surfaces (Y in ZrO2 and Al2O3, Ca in MgO and Mg in Al2O3): 143% off on average (our mark is 50%), and 3 are too large in size; 4 of 4 have the right sign. This missed our marks. Their trends across dopants, and the solution energies, are unchecked.", "The crystals' ionisation energies in HSE06, one-shot or self-consistent, against 9 from photoemission on oxides and GaN: 7% off on average (our mark is 10%), and 3 are too large in size; the changes between them are 71% off (mark 50%), and 24 of 27 go the right way. This missed our marks.", "A search with twice the effort, from another seed, found a lower form, by over 0.05 eV a cell, in 3 of 35 of the dopants' depths that keep their phase. The largest gain was 1.05 eV a cell, or 70% of their mean solution energy.", "With hydrogen on the faces, the levels depend on which of several nearly tied arrangements is lowest. In 33 of our first 94 watered films with several forms, those within 0.1 eV of each other differed by over 0.5 eV in the vacuum's step, and by up to 1.9 eV, or 30% of an ionisation energy.", "In PBEsol, Quantum ESPRESSO's energies for each area differ from VASP's by 1.1% on average, in 82 of our bare films.", "On average over the 348 of our bare HfO2 films that had both, one-shot HSE06 differs from self-consistent HSE06 by 0.3% in the energy for each area, +0.05 eV (+0.6%) in the ionisation energy and +0.13 eV (+2.5%) in the gap.", "Another code, our DFT code, with its own PAW files, puts the polar, antipolar and tetragonal crystals' r²SCAN+rVV10 energies over the monoclinic's within 2.1 meV per cation of VASP's, and within 3.5%.", "A dopant's own empty level may be further off. One-shot gaps are wider than self-consistent ones by 10% in TiO2, 32% in CeO2, and within 5% of them in our other compounds that had both.", "A doped film often has several nearly tied forms, and which is lowest can change the vacuum's step by 1 eV, or as much as its whole size."], "doubts": ["Some of these results are doubtful; see the notes after them."], "thickness_at_the_crystal's_density_nm": 1.88, "segregation_energy_eV_per_Al": {"about": "The film's energy with the dopants there, over that with them in its middle.", "in the top layer": {"r²SCAN+rVV10": -1.175, "r²SCAN": -1.113, "PBEsol": -1.009, "LDA": -1.12, "one-shot HSE06": -1.091, "methods_agree_on_the_sign": "yes"}, "in the second layer": {"r²SCAN+rVV10": -0.397, "r²SCAN": -0.344, "PBEsol": -0.363, "LDA": -0.437, "one-shot HSE06": -0.323, "methods_agree_on_the_sign": "yes"}}, "about_the_edges": "Against the vacuum beside each face. The film's own edges are its last filled and first empty levels, wherever in the film they lie.", "the_undoped_film's_own_edges_eV": {"r²SCAN+rVV10": {"top": {"ionisation_energy": 6.5, "electron_affinity": 1.89}, "bottom": {"ionisation_energy": 6.51, "electron_affinity": 1.89}, "gap": 4.61}, "one-shot HSE06": {"top": {"ionisation_energy": 7.24, "electron_affinity": 1.43}, "bottom": {"ionisation_energy": 7.24, "electron_affinity": 1.43}, "gap": 5.81}}, "about_the_sites": "Coordinations are Hoppe's effective ones, with their weighted bond lengths, and charges are Bader's. A vacancy's place is the undoped film's O site that is left over when the others are paired with the doped film's anions. Those often move so that two or more sites share the vacancy, and another of them, a few Å away, could then as well have been given.", "with_the_dopants": {"in the top layer": {"search": "PET-MAD relaxed 1491 starts, of which 0 left the phase, and r²SCAN+rVV10 relaxed 5. Of PET-MAD's starts, 3 came from the forms that like dopants or hosts take. The others ended +0.10, +0.18, +0.33 and +0.33 eV from this one.", "r²SCAN+rVV10_change_in_the_bonds_far_from_them_A": 0.0, "that_change_in_each_layer_from_the_top_A": [0.67, 0.09, 0.02, 0.01, 0.0, 0.0], "solution_energy_eV_per_Al": {"r²SCAN+rVV10": 0.409, "r²SCAN": 0.381, "PBEsol": 0.422, "LDA": 0.445, "one-shot HSE06": 0.347, "methods_agree_on_the_sign": "yes"}, "change_from_the_undoped_film_in_the_top's_vacuum_over_the_bottom's_eV": {"r²SCAN+rVV10": -0.82, "r²SCAN": -0.82, "PBEsol": -0.78, "LDA": -0.8}, "the_film's_own_edges_eV": {"r²SCAN+rVV10": {"top": {"ionisation_energy": 5.71, "electron_affinity": 1.09}, "bottom": {"ionisation_energy": 6.53, "electron_affinity": 1.91}, "gap": 4.62}, "one-shot HSE06": {"top": {"ionisation_energy": 6.45, "electron_affinity": 0.8}, "bottom": {"ionisation_energy": 7.27, "electron_affinity": 1.62}, "gap": 5.65}}, "r²SCAN+rVV10_sites": [{"what": "Al", "depth_under_the_top_layer_A": 0.17, "coordination": 5.0, "bond_A": 1.869, "bader_charge_e": 2.51}, {"what": "Al", "depth_under_the_top_layer_A": 0.02, "distances_to_those_before_A": [2.6], "coordination": 4.0, "bond_A": 1.768, "bader_charge_e": 2.48}, {"what": "O vacancy", "depth_under_the_top_layer_A": -2.14, "distances_to_those_before_A": [2.31, 3.34]}]}, "in the second layer": {"search": "PET-MAD relaxed 1604 starts, of which 0 left the phase, and r²SCAN+rVV10 relaxed 3. Of PET-MAD's starts, 2 came from the forms that like dopants or hosts take. The others ended +0.05 and +0.14 eV from this one.", "r²SCAN+rVV10_change_in_the_bonds_far_from_them_A": 0.06, "that_change_in_each_layer_from_the_top_A": [0.54, 0.62, 0.23, 0.1, 0.05, 0.03], "solution_energy_eV_per_Al": {"r²SCAN+rVV10": 1.186, "r²SCAN": 1.149, "PBEsol": 1.068, "LDA": 1.127, "one-shot HSE06": 1.115, "methods_agree_on_the_sign": "yes"}, "change_from_the_undoped_film_in_the_top's_vacuum_over_the_bottom's_eV": {"r²SCAN+rVV10": -0.39, "r²SCAN": -0.39, "PBEsol": -0.37, "LDA": -0.37}, "the_film's_own_edges_eV": {"r²SCAN+rVV10": {"top": {"ionisation_energy": 6.09, "electron_affinity": 1.42}, "bottom": {"ionisation_energy": 6.48, "electron_affinity": 1.81}, "gap": 4.67}, "one-shot HSE06": {"top": {"ionisation_energy": 6.86, "electron_affinity": 0.96}, "bottom": {"ionisation_energy": 7.25, "electron_affinity": 1.35}, "gap": 5.9}}, "r²SCAN+rVV10_sites": [{"what": "Al", "depth_under_the_top_layer_A": 3.06, "coordination": 5.0, "bond_A": 1.869, "bader_charge_e": 2.52}, {"what": "Al", "depth_under_the_top_layer_A": 2.86, "distances_to_those_before_A": [3.21], "coordination": 5.8, "bond_A": 1.916, "bader_charge_e": 2.52}, {"what": "O vacancy", "depth_under_the_top_layer_A": 2.11, "distances_to_those_before_A": [2.4, 2.36]}]}, "in the middle": {"search": "PET-MAD relaxed 868 starts, of which 3 left the phase, and r²SCAN+rVV10 relaxed 2. Of PET-MAD's starts, 6 came from the forms that like dopants or hosts take. The others ended +0.14 eV from this one.", "r²SCAN+rVV10_change_in_the_bonds_far_from_them_A": 0.05, "that_change_in_each_layer_from_the_top_A": [0.08, 0.19, 0.6, 0.13, 0.05, 0.03], "solution_energy_eV_per_Al": {"r²SCAN+rVV10": 1.584, "r²SCAN": 1.493, "PBEsol": 1.431, "LDA": 1.564, "one-shot HSE06": 1.438, "methods_agree_on_the_sign": "yes"}, "change_from_the_undoped_film_in_the_top's_vacuum_over_the_bottom's_eV": {"r²SCAN+rVV10": 0.04, "r²SCAN": 0.04, "PBEsol": 0.04, "LDA": 0.04}, "the_film's_own_edges_eV": {"r²SCAN+rVV10": {"top": {"ionisation_energy": 6.45, "electron_affinity": 1.96}, "bottom": {"ionisation_energy": 6.42, "electron_affinity": 1.92}, "gap": 4.5}, "one-shot HSE06": {"top": {"ionisation_energy": 7.21, "electron_affinity": 1.49}, "bottom": {"ionisation_energy": 7.17, "electron_affinity": 1.45}, "gap": 5.72}}, "r²SCAN+rVV10_sites": [{"what": "Al", "depth_under_the_top_layer_A": 6.02, "coordination": 4.6, "bond_A": 1.862, "bader_charge_e": 2.5}, {"what": "Al", "depth_under_the_top_layer_A": 5.82, "distances_to_those_before_A": [3.27], "coordination": 4.9, "bond_A": 1.863, "bader_charge_e": 2.5}, {"what": "O vacancy", "depth_under_the_top_layer_A": 5.93, "distances_to_those_before_A": [2.17, 2.56]}]}}, "r²SCAN+rVV10_structure_with_the_dopants_in_the_top_layer": {"cell_A": [[6.693, 0.0, 0.0], [3.221, 6.509, 0.0], [0.0, 0.0, 34.4]], "fractional_positions": {"H": "0.5097 0.8428 0.7967; 0.6971 0.4025 0.7890; 0.8034 0.0291 0.7799; 0.4242 0.4069 0.7646; 0.9997 0.5184 0.2260; 0.4753 0.1757 0.2091; 0.7301 0.0228 0.2077; 0.1687 0.1152 0.2033", "O": "0.6782 0.3021 0.7730; 0.4992 0.7851 0.7721; 0.8817 0.8921 0.7685; 0.2702 0.4885 0.7542; 0.1067 0.1175 0.7391; 0.8818 0.4991 0.7290; 0.4881 0.1324 0.7153; 0.0259 0.7526 0.7018; 0.4428 0.7554 0.7003; 0.7880 0.2259 0.6807; 0.1547 0.3380 0.6703; 0.6990 0.8567 0.6604; 0.3897 0.5048 0.6466; 0.1191 0.8857 0.6357; 0.8014 0.5270 0.6234; 0.3528 0.0618 0.6184; 0.7202 0.1712 0.6083; 0.0931 0.5894 0.5865; 0.4555 0.7068 0.5766; 0.0121 0.2320 0.5708; 0.6943 0.8792 0.5577; 0.4184 0.2555 0.5462; 0.1001 0.9021 0.5327; 0.6602 0.4254 0.5264; 0.0181 0.5476 0.5152; 0.3986 0.9551 0.4966; 0.7561 0.0765 0.4856; 0.3168 0.6004 0.4792; 0.9982 0.2475 0.4661; 0.7214 0.6237 0.4542; 0.4042 0.2705 0.4407; 0.9629 0.7954 0.4353; 0.3209 0.9164 0.4249; 0.7011 0.3259 0.4044; 0.0590 0.4464 0.3939; 0.6184 0.9694 0.3882; 0.3022 0.6156 0.3740; 0.0253 0.9928 0.3643; 0.7053 0.6409 0.3493; 0.2636 0.1661 0.3436; 0.6333 0.2719 0.3323; 0.9994 0.6988 0.3138; 0.3613 0.8225 0.3044; 0.9193 0.3457 0.2960; 0.5980 0.9842 0.2777; 0.3267 0.3671 0.2751; 0.0180 0.0007 0.2595; 0.5569 0.5437 0.2547; 0.9432 0.6515 0.2388; 0.2350 0.1824 0.2192; 0.6302 0.1675 0.2104", "Hf": "0.2075 0.8038 0.7413; 0.7056 0.8153 0.7230; 0.5145 0.1948 0.6551; 0.0371 0.6455 0.6447; 0.4699 0.7443 0.6396; 0.9951 0.1964 0.6328; 0.8164 0.5676 0.5612; 0.3403 0.0159 0.5545; 0.7723 0.1187 0.5498; 0.2985 0.5663 0.5412; 0.1177 0.9368 0.4707; 0.6441 0.3835 0.4625; 0.0767 0.4866 0.4574; 0.6005 0.9351 0.4505; 0.4230 0.3053 0.3783; 0.9456 0.7536 0.3720; 0.3778 0.8589 0.3669; 0.9047 0.3031 0.3583; 0.7152 0.6791 0.2875; 0.2404 0.1279 0.2788; 0.6825 0.2320 0.2733; 0.2063 0.6794 0.2708", "Al": "0.8214 0.2872 0.7287; 0.1936 0.3182 0.7245"}}, "notes_on_the_results": {"doubts": ["With the host's own atoms put back, the film with the dopants in the top layer relaxes in PET-MAD to 1.29 eV over the undoped film, so its values probably include a lasting rearrangement of the host or its protons."]}, "run_times": ["a crystal's r²SCAN+rVV10 relaxation in VASP, with steps from PET-MAD (12 atoms): 473 s on 16 vCPUs (AMD EPYC).", "a search of the faces with the learned potential PET-MAD, 4 runs (72 to 84 atoms): 205 to 496 s each on 16 vCPUs (AMD EPYC).", "a film's r²SCAN+rVV10 relaxation in VASP, with steps from PET-MAD, 16 runs (72 to 84 atoms): 776 to 2,294 s each on 16 vCPUs (AMD EPYC, Intel Xeon).", "a search of the dopants' sites with the learned potential PET-MAD, 16 runs (83 atoms): 274 to 2,036 s each on 32 vCPUs (AMD EPYC, Intel Xeon).", "a search of the dopants' sites with the learned potential PET-MAD, 3 runs (83 atoms): 79 to 149 s each on 8 vCPUs (AMD EPYC, Intel Xeon).", "a film's single points in VASP, in r²SCAN+rVV10, r²SCAN, PBEsol and the LDA, with Bader's charges by critic2, 4 runs (83 to 84 atoms): 1,560 to 2,065 s each on 16 vCPUs (AMD EPYC, Intel Xeon).", "a film's one-shot HSE06 single point in VASP, after one in r²SCAN+rVV10, 4 runs (83 to 84 atoms): 978 to 2,055 s each on 32 vCPUs (AMD EPYC, Intel Xeon).", "a crystal's single points in VASP, in r²SCAN+rVV10, r²SCAN, PBEsol and the LDA, with Bader's charges by critic2, 2 runs (10 to 12 atoms): 213 to 283 s each on 8 vCPUs (AMD EPYC).", "a crystal's one-shot HSE06 single point in VASP, after one in r²SCAN+rVV10, 3 runs (10 to 12 atoms): 135 to 283 s each on 8 vCPUs (AMD EPYC).", "a crystal's r²SCAN+rVV10 relaxation in VASP, with steps from PET-MAD (10 atoms): 385 s on 8 vCPUs (AMD EPYC).", "a crystal's single points in VASP, in r²SCAN+rVV10, r²SCAN, PBEsol and the LDA, with Bader's charges by critic2 (12 atoms): 176 s on 16 vCPUs (AMD EPYC)."]}